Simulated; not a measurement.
{"formula": "BaTi4Te8", "space_group": "R-3m", "property": "magnetic ordering temperature, exchange couplings and magnons", "method": {"name": "r²SCAN linear response, with a classical Monte Carlo", "program": "The DFT code and UppASD 6.0.2"}, "notes": ["The spins are turned slightly, with all the electrons free to relax, and the energy is mapped on E = −Σ J e·e over pairs of unit vectors, so a positive J favours parallel spins.", "The model leaves out anisotropy, which can hold a collinear order against a small gain.", "The Curie–Weiss temperature is much rougher than an ordering temperature, and can have the wrong sign where couplings compete.", "A coupling's neighbours are the number of such pairs that an atom of its first site has, on average.", "An element's sites are numbered as they come in the structure.", "The values leave out spin–orbit coupling.", "The remaining notes are on the crystal's structure and ground state.", "r²SCAN+rVV10 can give a metal moments that are too large, or that the real one lacks, and can choose the wrong order."], "caution": "Some of these results are doubtful; see the notes after them.", "values": {"curie_temperature_K": null, "mean_field_temperature_K": 312, "curie_weiss_temperature_K": 309, "model_keeps_the_order": false, "magnon_bandwidth_meV": null, "mean_spins_with_what_they_induce_μB": {"Ti1": 0.67, "Ti2": 0.49}, "chief_couplings": [{"pair": "Ti1–Ti2", "distance_Å": 3.87, "neighbours": 6, "J_meV": 11.7}, {"pair": "Ti1–Ti2", "distance_Å": 11.61, "neighbours": 6, "J_meV": 1.0}, {"pair": "Ti1–Ti2", "distance_Å": 11.61, "neighbours": 12, "J_meV": 0.0}, {"pair": "Ti2–Ti2", "distance_Å": 3.87, "neighbours": 4, "J_meV": 9.3}, {"pair": "Ti2–Ti2", "distance_Å": 6.71, "neighbours": 4, "J_meV": -0.6}, {"pair": "Ti2–Ti2", "distance_Å": 7.74, "neighbours": 6, "J_meV": 3.1}, {"pair": "Ti2–Ti2", "distance_Å": 11.61, "neighbours": 4, "J_meV": 1.8}, {"pair": "Ti2–Ti2", "distance_Å": 11.61, "neighbours": 8, "J_meV": 0.0}, {"pair": "Ti1–Ti1", "distance_Å": 7.74, "neighbours": 6, "J_meV": 4.3}]}, "structure": {"cell": {"a": 7.744, "c": 25.075}, "sites": [["Ba", "3a", 0, 0, 0], ["Ti", "3b", 0, 0, 0.5], ["Ti", "9d", 0.5, 0, 0.5], ["Te", "6c", 0, 0, 0.2334], ["Te", "18h", 0.1636, 0.8364, 0.5663]], "relaxed_in": "r²SCAN+rVV10", "starting_structure": "a calculated one from the Alexandria database"}, "ground_state": {"method": "r²SCAN+rVV10", "program": "dft", "energy_above_hull_meV_per_atom": 59, "magnetic_order": "ferromagnetic", "kind_of_order_is_decided_in_this_method": false}, "notes_on_the_results": {"notes": ["In this calculation it is a metal.", "All of one atom's couplings add up to: Ti1 +90.9, Ti2 +76.2 meV. The model fades them out between 12 and 24 Å, and each sum is of the faded ones, though the chief couplings are given whole.", "Cooled in UppASD, the model ends in another collinear order, 0.06 meV per spin below this order. That gain is 0.1% of the cooled state's energy. In that state the Ti2–Ti2 pairs at 11.61 Å that are parallel in this order have a mean cosine of −0.33, and the Ti1–Ti2 pairs at 11.61 Å that are parallel in this order have a mean cosine of −0.33.", "In a classical Monte Carlo (UppASD) the cooled state orders at 175 K, against 312 K in mean field. Since that state isn't the collinear order that was calculated, only the mean-field figure, which is nearly the same for both, is given as a value. In one direction its order has next to no stiffness, since its layers or chains are hardly coupled or since couplings cancel, and a lone layer or chain of such spins never quite orders. So the Monte Carlo's figure is only an estimate: the temperature at which the order spreads across the finite sample that was simulated, or across one of its layers. Whether and where the real crystal orders would depend on its anisotropy and on quantum fluctuations, which are left out.", "The response is on a k-mesh of 245 points, with a smearing of 0.1 eV.", "A metal's distant couplings converge slowly. In our test on 142 metals of up to 16 atoms, by the force theorem, a k-mesh 1.5 times as fine, with the couplings faded out by 36 Å, changed the mean-field temperature by a median 1%. It changed those stiffnesses and magnon speeds that we would give as values by a median 3%, and one in ten by over 14%, and it reversed the order's stability against small turns in 9 of the metals.", "The remaining notes are on the crystal's structure and ground state.", "The magnetic order is undecided, since the lowest states are too close to rank with confidence."]}, "run_times": {"this_property": ["r²SCAN single point (13 atoms, 50 k-points, spin-polarised, light settings): 15 s on 4 vCPUs (AMD EPYC).", "r²SCAN single point with exchange couplings (13 atoms, 245 k-points, spin-polarised): 7.8 min on 16 vCPUs (Intel Xeon).", "UppASD, classical Heisenberg Monte Carlo temperature scan with the model's ground state (4 spins and 1,044 couplings per cell, supercells of some thousands of spins): 12 min on 2 vCPUs (AMD EPYC).", "Together these used 2.5 vCPU-hours."]}}